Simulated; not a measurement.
{"formula": "Ca3Ga2Ge3O12", "space_group": "Ia-3d", "property": "elastic stiffness", "method": {"name": "r²SCAN, from the stresses under strains of about 1% with the atoms relaxed, at 0 K", "program": "dft", "known_error": "In our tests of r²SCAN on semiconductors and insulators without moments, the bulk modulus was typically 6% from the measured one (167 crystals), and the shear modulus 4%, mostly too high (57)."}, "notes": ["The constants are the independent ones, in Voigt's notation.", "The first three moduli are a polycrystal's, as Hill's means of Reuss's and Voigt's bounds, and they give the sound speeds and the Debye temperature. The hydrostatic bulk modulus is a single crystal's, in the limit of zero pressure. The minimum conductivity is Cahill's estimate of what vibrations alone would carry in the same solid fully disordered, at high temperature, and isn't the crystal's.", "An elastically stable crystal can still have unstable vibrations.", "The remaining notes are on the crystal's structure and ground state.", "The gap in r²SCAN is typically 20 to 30% too narrow, by our tests."], "structure": {"cell": {"a": 12.254}, "sites": [["Ca", "24c", 0.125, 0, 0.25], ["Ga", "16a", 0, 0, 0], ["Ge", "24d", 0.375, 0, 0.25], ["O", "96h", 0.0335, 0.0503, 0.6507]], "relaxed_in": "r²SCAN", "starting_structure": "a measured one from the Crystallography Open Database"}, "values": {"bulk_modulus_GPa": 148, "shear_modulus_GPa": 81.3, "young_modulus_GPa": 206, "poisson_ratio": 0.27, "elastically_stable": true, "elastic_constants_GPa": {"C11": 258, "C12": 93.1, "C44": 80.5}, "density_g_per_cm3": 4.83, "hydrostatic_bulk_modulus_GPa": 148, "bulk_modulus_bounds_GPa": [148, 148], "shear_modulus_bounds_GPa": [81.3, 81.3], "universal_anisotropy_index": 0.0, "bulk_over_shear_modulus": 1.82, "young_moduli_along_x_y_z_GPa": [209, 209, 209], "linear_compressibilities_along_x_y_z_per_TPa": [2.25, 2.25, 2.25], "longitudinal_sound_speed_km_per_s": 7.29, "transverse_sound_speed_km_per_s": 4.1, "mean_sound_speed_km_per_s": 4.56, "debye_temperature_K": 602, "minimum_lattice_thermal_conductivity_W_per_m_K": 1.7}, "measured": ["Measured: Debye temperature 565 K (garnet, single crystal, from elastic constants, from measured elastic constants, Brillouin scattering).", "Measured: Poisson's ratio 0.31 (garnet, single crystal, average from measured elastic constants, Brillouin scattering).", "Measured: Young's modulus 186 GPa (garnet, single crystal, average from measured elastic constants, Brillouin scattering).", "Measured: bulk modulus 165 GPa (garnet, single crystal, from measured elastic constants, Brillouin scattering).", "Measured: shear modulus 71 GPa (garnet, single crystal, average from measured elastic constants, Brillouin scattering)."], "ground_state": {"method": "r²SCAN", "program": "dft", "energy_above_hull_meV_per_atom": 0, "magnetic_order": "none"}, "run_times": {"this_property": ["r²SCAN relaxation in a fixed cell for the elastic constants, 2 runs (80 atoms, 3×3×3 k-mesh, 5 steps): 49 to 57 s each on 16 vCPUs (AMD EPYC)."]}}